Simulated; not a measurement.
{"formula": "AlSiAsSe", "space_group": "P3m1", "property": "electric field gradients and quadrupole couplings", "method": {"name": "r²SCAN+rVV10", "program": "dft", "known_error": "In our tests on 74 crystals, 83 quadrupole couplings of various elements lay typically 10% from the measured ones, and within 25% four times in five, though small ones can be far off."}, "notes": ["The gradients are for atoms at rest. Vzz is the tensor's principal value of largest size. A coupling is the size of eQVzz/h, for the isotope's tabulated quadrupole moment Q (Stone, IAEA, INDC(NDS)-0833, 2021).", "The remaining notes are on the crystal's structure and ground state.", "The gap in r²SCAN+rVV10 is typically 20 to 30% too narrow, by our tests."], "structure": {"cell": {"a": 3.718, "c": 8.024}, "sites": [["Al", "1a", 0, 0, 0], ["Si", "1a", 0, 0, 0.3026], ["As", "1b", "1/3", "2/3", 0.4363], ["Se", "1c", "2/3", "1/3", 0.8591]], "relaxed_in": "r²SCAN+rVV10", "starting_structure": "a calculated one from the Alexandria database"}, "values": {"sites": {"Al": {"Vzz_1e21_V_per_m2": -3.19, "asymmetry": 0.0, "isotope": "27Al", "quadrupole_coupling_size_MHz": 11.3, "highest_NQR_line_MHz": 3.39}, "Si": {"Vzz_1e21_V_per_m2": -3.41, "asymmetry": 0.0}, "As": {"Vzz_1e21_V_per_m2": -10.7, "asymmetry": 0.0, "Vzz_axis": "along c", "isotope": "75As", "quadrupole_coupling_size_MHz": 80.1, "highest_NQR_line_MHz": 40.0}, "Se": {"Vzz_1e21_V_per_m2": -7.22, "asymmetry": 0.0}}}, "ground_state": {"method": "r²SCAN+rVV10", "program": "dft", "energy_above_hull_meV_per_atom": 90, "magnetic_order": "none"}, "notes_on_the_results": {"notes": ["By Löwdin's projections, As's p orbital along the axis of Vzz holds 1.37 electrons, and the two across it 1.06 each on average. These counts move charge from anions to cations, so they compare only between sites with like neighbours, and to about 0.03 electron. In our tests such counts followed large changes of a gradient, but not always those of about 10%."]}, "run_times": {"this_property": ["r²SCAN+rVV10 single point with electric field gradients (4 atoms, 500 k-points): 10 s on 4 vCPUs (AMD EPYC).", "r²SCAN+rVV10 single point (4 atoms, 500 k-points): 11 s on 4 vCPUs (AMD EPYC).", "Together these used 84 vCPU-seconds."]}}